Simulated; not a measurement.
{"formula": "La3SbN2", "space_group": "Pmmn", "property": "spin–orbit splittings at the band edges", "method": {"name": "r²SCAN with spin–orbit coupling", "program": "dft", "known_error": "In our tests on 11 semiconductors with no atom heavier than tellurium, r²SCAN's split-off energies were typically 5% under the measured ones (in Carrier and Wei, arXiv:cond-mat/0403409), while its gaps are usually too narrow, and its spin splittings have had only one test against measurement (Sakano et al., arXiv:1205.3005)."}, "notes": ["The bands, and so the gap, were made self-consistent with spin–orbit coupling, with no atom moved.", "The crystal has an inversion, which with time reversal keeps every level twofold, so no band's spins are split.", "Coordinates of k are in the reciprocal axes of the conventional cell."], "caution": "The crystal's structure or ground state is in some doubt; see the notes after the results.", "values": {"r²SCAN_gap_without_the_coupling_eV": 0.14, "r²SCAN_gap_with_the_coupling_eV": 0.15, "valence_top_at": "near k = (0.01, 0, 0)", "conduction_bottom_at": "Γ", "valence_spin_splitting_meV": 0, "valence_spin_splitting_coefficient_α_eV_Å": 0, "conduction_spin_splitting_meV": 0, "conduction_spin_splitting_coefficient_α_eV_Å": 0}, "structure": {"origin_choice": 2, "cell": {"a": 4.385, "b": 12.608, "c": 5.341}, "sites": [["La", "2a", 0.25, 0.25, 0.2226], ["La", "4e", 0.25, 0.0258, 0.7498], ["Sb", "2b", 0.25, 0.75, 0.3077], ["N", "4e", 0.25, 0.0588, 0.1826]], "relaxed_in": "r²SCAN", "starting_structure": "a calculated one from the Alexandria database"}, "ground_state": {"method": "r²SCAN", "program": "dft", "energy_above_hull_meV_per_atom": 13, "magnetic_order": "none"}, "notes_on_the_results": {"notes": ["Without the coupling, neither edge is a threefold level that lies clear of the other bands, so no split-off energy is given.", "The remaining notes are on the crystal's structure and ground state.", "In r²SCAN, a gap as narrow as this crystal's is often half the real one, or less."]}, "run_times": {"this_property": ["r²SCAN+SOC single point with band energies (12 atoms, 60 k-points, with a search for the band edges over many further k-points): 22 s on 16 vCPUs (AMD EPYC)."]}}